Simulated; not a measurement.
{"material": "amorphous SiO₂/largely crystalline HfO₂ with an oxide layer of 75% Sr and 25% Ho", "family": "dipole layers between amorphous silica and largely crystalline hafnia", "design": {"dopant": "Sr", "codopant": "Ho", "share": 25}, "added_cations_1e14_per_cm2": {"Ho": 1.81, "Sr": 5.44}, "method": "Learned potentials made this structure. NEP89 quenched the two films, and PET-MAD relaxed them, and then, with every mass set to 25 u, melted the middle of the stack at 5000 K, held it at 3200 K for 4.5 ps, cooled it to 1400 K in 9 ps and then to 100 K, and relaxed it. r²SCAN in our DFT code at 500 eV (PAW, Γ point, dipole correction) then relaxed it for up to 12 steps, towards 0.12 eV/Å. Atoms tagged 0 stayed where the potentials put them, and those tagged 2 moved as one body. The undoped stacks' and crystalline oxides' values were calculated beforehand in our DFT code, with the same PAW files. A threshold shift is the vacuum step of a blank, which is the same stack with a layer of HfO₂, less this stack's. The learned potential is poor for open 4f shells, so it melted Y in place of Ho, and only the DFT relaxation tells the two apart. There Ho is trivalent, with its 4f electrons held in the core, so their levels are left out of the gap.", "check_against_measurements": "This method missed its check: for six elements, differences between mean shifts were 0.32 V off, where 0.25 was allowed and predicting no change gives 0.44. That supports a large change's direction, and not its size. The other quantities are unchecked. No measured shift was compared for Ho. Measured with Sr alone, in other stacks: the most negative of five caps of unknown dose (Kirsch et al., Applied Physics Letters, 2008), whose shifts were 0.25 to 0.6 V in size (Sivasubramani et al., VLSI Symposium 2007).", "limits": "There is no silicon channel, gate metal or fixed charge, and the layer was put at the interface by hand. The potentials have no explicit long-range electrostatics. PET-MAD's energies favour large dipoles more than r²SCAN's do, so it probably exaggerates differences between layers. The slab's free faces can set its gap. The melt's height is fixed by an assumed volume for each oxide, which the added thickness mostly repeats.", "note": "This is one small glass. Its step scatters from glass to glass by 0.6 to 1.2 V, depending on the layer, so only the mean of many is a prediction. A state's shares are as our DFT code divides it among the atoms, and another division would give other shares.", "caution": "Some of these results are doubtful; see the notes after them.", "zero_of_the_shifts": "The blank only adds HfO₂ to HfO₂, which should shift nothing, yet its vacuum step lies 0.26 ± 0.05 V from that of the stack with no layer, for an unknown cause. So the zero of these shifts is unsure by about that much, and those from the blank were mostly more negative than the measured ones.", "threshold_shift_of_all_cells_V": {"mean": -0.954, "standard_error": 0.081, "cells": 128, "mean_from_the_stack_with_no_layer": -0.689}, "r2SCAN": {"vacuum_step_hafnia_less_silica_eV": 0.138, "slab_gap_eV": 3.626, "highest_filled_state_shares": {"O": 0.95, "Si": 0.0, "Hf": 0.05, "Sr": 0.0, "Ho": 0.0}, "lowest_empty_state_shares": {"O": 0.65, "Si": 0.14, "Hf": 0.02, "Sr": 0.18, "Ho": 0.02}, "threshold_shift_V": -1.833, "largest_force_left_eV_per_angstrom": 0.093, "dopants": {"Ho": {"effective_coordination_number": 5.15, "oxygen_bond_angstrom": 2.245, "share_of_its_oxygens_on_Si": 0.64, "share_of_its_oxygens_on_Hf": 0.45}, "Sr": {"effective_coordination_number": 4.7, "oxygen_bond_angstrom": 2.491, "share_of_its_oxygens_on_Si": 0.77, "share_of_its_oxygens_on_Hf": 0.35}}, "Si_O_Si_bridges": 40, "oxygens_on_one_Si": 16, "O_O_bonds": 0}, "structure_from_the_learned_potentials": {"cell_angstrom": [10.5, 10.5, 29.0], "elements": "O O O O O Si Si O O O O O O O Si O O Si O O O Si Si Si Si O O Si O O O Si O Si O O O O O O O Si O O O Si O Si O O Si Si O O Si O Si O O Si Si O O O Si O Si O O Si O Si O O O O Hf Hf O Hf Hf O O O O O O O O Hf O O Hf Hf O Hf O Hf Hf O O O Hf O Hf Hf O Hf O Hf O O O O Hf O Hf Hf O Hf O Hf O Hf O O O O O O O O O O O O O O O Hf Hf Hf O O Sr Sr Sr O Sr O O O Sr O Ho Ho O O O Sr O", "tags": "00010000110000011110000101110100111110010010011010111110110100111001111021121221221111122221212221111121122211212212122211121112221211222121211211111111111111111", "positions_angstrom": [[8.595, 2.858, 5.167], [7.49, 2.323, 7.477], [4.572, 2.184, 7.762], [5.387, 5.316, 11.473], [8.938, 7.068, 8.419], [7.246, 3.088, 6.068], [4.482, 1.883, 6.172], [7.182, 4.684, 6.351], [7.395, 2.25, 12.584], [5.82, 1.622, 10.307], [0.291, 10.341, 7.832], [3.583, 8.041, 5.715], [9.866, 8.601, 6.126], [5.073, 6.066, 6.279], [10.054, 2.414, 5.769], [0.749, 5.348, 9.341], [9.546, 8.176, 14.446], [4.516, 1.937, 9.376], [3.296, 0.84, 9.609], [5.875, 2.416, 5.488], [7.478, 7.368, 6.317], [3.532, 6.531, 6.319], [8.811, 2.454, 8.399], [4.786, 9.273, 12.122], [6.568, 6.095, 6.854], [8.88, 3.838, 9.171], [0.63, 0.168, 11.935], [3.517, 2.914, 13.432], [2.935, 6.519, 7.84], [3.153, 5.577, 10.111], [10.207, 0.818, 5.431], [3.209, 9.513, 6.303], [3.155, 4.158, 12.356], [9.397, 4.159, 16.53], [1.855, 9.094, 10.152], [3.75, 3.573, 14.873], [9.067, 1.174, 9.361], [2.65, 5.409, 5.506], [6.499, 6.269, 8.475], [3.945, 3.289, 10.071], [4.184, 0.282, 5.927], [2.167, 3.931, 6.047], [1.642, 7.407, 14.534], [8.343, 9.506, 7.944], [10.048, 2.59, 7.379], [7.728, 6.792, 9.495], [4.769, 2.143, 12.735], [9.527, 10.202, 8.841], [8.698, 5.848, 10.523], [0.786, 3.398, 5.343], [4.007, 4.606, 11.052], [0.609, 9.284, 11.161], [9.798, 9.312, 10.167], [4.387, 9.201, 10.514], [0.256, 7.328, 13.725], [2.064, 4.099, 7.681], [3.209, 9.674, 9.504], [3.645, 9.585, 13.169], [1.741, 9.798, 5.707], [9.876, 4.798, 10.044], [8.673, 8.107, 7.15], [3.147, 9.31, 7.905], [10.369, 5.769, 13.548], [5.521, 7.868, 12.545], [5.844, 6.28, 12.756], [3.262, 2.797, 5.642], [2.335, 5.307, 8.752], [7.165, 7.961, 10.345], [6.068, 10.386, 12.257], [6.098, 1.536, 11.971], [5.066, 5.758, 14.046], [0.245, 10.005, 6.242], [3.884, 2.769, 23.766], [4.128, 5.963, 16.746], [10.401, 2.587, 20.097], [1.442, 2.768, 23.827], [8.914, 1.089, 19.658], [2.591, 4.518, 23.401], [9.092, 8.017, 21.812], [1.128, 9.784, 18.149], [0.003, 6.267, 22.302], [9.132, 9.773, 23.763], [5.028, 6.344, 20.028], [10.118, 8.256, 17.951], [7.775, 9.817, 19.754], [5.239, 0.977, 18.207], [4.892, 8.277, 18.023], [9.132, 2.772, 23.765], [6.69, 2.77, 23.82], [2.59, 1.018, 23.4], [6.371, 1.02, 22.002], [10.067, 5.674, 16.859], [7.837, 4.519, 23.394], [3.765, 4.668, 19.688], [1.442, 9.766, 23.825], [0.005, 2.769, 22.296], [9.094, 1.026, 21.809], [6.583, 2.719, 18.282], [3.886, 0.897, 19.702], [7.709, 1.008, 17.81], [1.99, 4.42, 18.523], [7.481, 2.414, 19.987], [2.591, 8.016, 23.402], [2.439, 1.542, 18.502], [0.991, 6.294, 18.575], [5.253, 6.27, 22.292], [6.367, 4.52, 22.003], [7.838, 8.019, 23.394], [7.538, 7.484, 18.557], [0.864, 2.625, 18.376], [3.844, 1.02, 21.815], [10.301, 9.77, 20.162], [6.691, 6.27, 23.818], [3.884, 9.772, 23.772], [9.054, 8.198, 19.747], [3.842, 8.024, 21.815], [3.587, 8.081, 19.689], [7.84, 1.02, 23.392], [1.119, 1.019, 22.011], [0.006, 9.767, 22.296], [8.408, 3.67, 17.693], [5.289, 4.691, 15.736], [2.517, 9.785, 19.681], [5.253, 2.769, 22.293], [4.565, 2.808, 20.127], [2.509, 6.322, 20.019], [0.301, 3.276, 16.539], [1.117, 4.52, 22.015], [1.444, 6.267, 23.833], [3.887, 6.27, 23.769], [5.038, 9.695, 20.157], [6.692, 9.77, 23.82], [6.178, 2.958, 16.188], [10.246, 6.496, 20.063], [9.089, 4.526, 21.81], [3.84, 4.524, 21.812], [9.132, 6.269, 23.774], [6.841, 6.018, 16.353], [1.119, 8.014, 22.014], [6.472, 9.838, 18.222], [5.253, 9.771, 22.297], [5.861, 6.484, 18.061], [10.325, 0.878, 18.061], [6.369, 8.021, 22.003], [8.079, 8.582, 12.292], [7.73, 1.44, 15.402], [1.643, 4.894, 15.073], [2.166, 7.817, 18.067], [1.622, 10.387, 14.143], [0.344, 8.058, 12.2], [8.812, 3.857, 15.028], [7.426, 6.168, 12.973], [1.426, 2.232, 11.122], [1.957, 9.974, 16.435], [8.541, 7.57, 16.365], [8.717, 4.438, 12.922], [2.145, 2.106, 13.432], [10.247, 3.921, 11.352], [7.139, 9.276, 16.409], [3.561, 8.178, 15.806], [5.389, 4.469, 18.322]]}, "structure_after_r2SCAN": {"cell_angstrom": [10.5, 10.5, 29.0], "elements": "O O O O O Si Si O O O O O O O Si O O Si O O O Si Si Si Si O O Si O O O Si O Si O O O O O O O Si O O O Si O Si O O Si Si O O Si O Si O O Si Si O O O Si O Si O O Si O Si O O O O Hf Hf O Hf Hf O O O O O O O O Hf O O Hf Hf O Hf O Hf Hf O O O Hf O Hf Hf O Hf O Hf O O O O Hf O Hf Hf O Hf O Hf O Hf O O O O O O O O O O O O O O O Hf Hf Hf O O Sr Sr Sr O Sr O O O Sr O Ho Ho O O O Sr O", "tags": "00010000110000011110000101110100111110010010011010111110110100111001111021121221221111122221212221111121122211212212122211121112221211222121211211111111111111111", "positions_angstrom": [[8.595, 2.858, 5.167], [7.49, 2.323, 7.477], [4.572, 2.184, 7.762], [5.405, 5.289, 11.427], [8.938, 7.068, 8.419], [7.246, 3.088, 6.068], [4.482, 1.883, 6.172], [7.182, 4.684, 6.351], [7.465, 2.171, 12.453], [5.883, 1.56, 10.215], [0.291, 10.341, 7.832], [3.583, 8.041, 5.715], [9.866, 8.601, 6.126], [5.073, 6.066, 6.279], [10.054, 2.414, 5.769], [0.736, 5.396, 9.283], [9.654, 8.163, 14.298], [4.55, 1.921, 9.363], [3.327, 0.836, 9.616], [5.875, 2.416, 5.488], [7.478, 7.368, 6.317], [3.532, 6.531, 6.319], [8.811, 2.454, 8.399], [4.806, 9.229, 12.047], [6.568, 6.095, 6.854], [8.866, 3.863, 9.123], [0.506, 0.105, 11.937], [3.561, 2.802, 13.334], [2.935, 6.519, 7.84], [3.129, 5.54, 10.121], [10.207, 0.818, 5.431], [3.209, 9.513, 6.303], [3.171, 4.101, 12.328], [9.496, 4.024, 16.269], [1.854, 9.163, 10.13], [3.797, 3.42, 14.786], [9.083, 1.179, 9.361], [2.65, 5.409, 5.506], [6.499, 6.269, 8.475], [4.012, 3.28, 10.043], [4.184, 0.282, 5.927], [2.167, 3.931, 6.047], [1.718, 7.308, 14.347], [8.343, 9.506, 7.944], [10.048, 2.59, 7.379], [7.729, 6.789, 9.498], [4.83, 2.105, 12.602], [9.527, 10.202, 8.841], [8.701, 5.827, 10.51], [0.786, 3.398, 5.343], [4.02, 4.576, 11.037], [0.586, 9.248, 11.119], [9.787, 9.271, 10.12], [4.418, 9.14, 10.44], [0.315, 7.257, 13.577], [2.064, 4.099, 7.681], [3.228, 9.677, 9.492], [3.643, 9.557, 13.059], [1.741, 9.798, 5.707], [9.89, 4.804, 9.991], [8.673, 8.107, 7.15], [3.147, 9.31, 7.905], [10.36, 5.72, 13.423], [5.514, 7.829, 12.515], [5.828, 6.238, 12.734], [3.262, 2.797, 5.642], [2.335, 5.307, 8.752], [7.183, 7.961, 10.349], [6.09, 10.33, 12.179], [6.154, 1.471, 11.874], [4.995, 5.714, 13.983], [0.245, 10.005, 6.242], [3.973, 2.646, 23.447], [4.139, 5.84, 16.632], [10.505, 2.452, 19.772], [1.531, 2.645, 23.508], [9.005, 0.977, 19.346], [2.68, 4.394, 23.082], [9.181, 7.894, 21.493], [1.224, 9.657, 17.897], [0.092, 6.144, 21.983], [9.221, 9.649, 23.443], [5.12, 6.2, 19.729], [10.192, 8.136, 17.64], [7.879, 9.699, 19.462], [5.323, 0.827, 17.9], [4.992, 8.168, 17.726], [9.221, 2.649, 23.446], [6.779, 2.646, 23.5], [2.68, 0.894, 23.081], [6.46, 0.897, 21.682], [10.139, 5.539, 16.618], [7.926, 4.396, 23.074], [3.846, 4.536, 19.358], [1.531, 9.643, 23.506], [0.094, 2.646, 21.977], [9.183, 0.903, 21.49], [6.629, 2.551, 18.032], [3.978, 0.769, 19.397], [7.789, 0.869, 17.532], [2.068, 4.274, 18.226], [7.576, 2.289, 19.702], [2.68, 7.893, 23.083], [2.513, 1.421, 18.237], [1.09, 6.156, 18.298], [5.342, 6.147, 21.973], [6.456, 4.397, 21.683], [7.927, 7.895, 23.075], [7.626, 7.39, 18.275], [0.942, 2.486, 18.048], [3.933, 0.897, 21.496], [10.411, 9.651, 19.838], [6.78, 6.147, 23.499], [3.973, 9.649, 23.453], [9.16, 8.09, 19.445], [3.932, 7.9, 21.496], [3.666, 7.958, 19.392], [7.93, 0.897, 23.073], [1.208, 0.895, 21.692], [0.096, 9.644, 21.976], [8.533, 3.471, 17.417], [5.335, 4.537, 15.642], [2.616, 9.663, 19.416], [5.342, 2.646, 21.974], [4.706, 2.688, 19.774], [2.608, 6.178, 19.723], [0.408, 3.157, 16.195], [1.206, 4.397, 21.696], [1.533, 6.144, 23.514], [3.976, 6.147, 23.45], [5.136, 9.564, 19.838], [6.781, 9.647, 23.501], [6.275, 2.809, 15.931], [10.336, 6.376, 19.758], [9.178, 4.402, 21.491], [3.929, 4.4, 21.493], [9.221, 6.146, 23.454], [6.903, 5.897, 16.103], [1.208, 7.891, 21.694], [6.576, 9.7, 17.934], [5.342, 9.647, 21.977], [5.954, 6.388, 17.819], [10.408, 0.747, 17.703], [6.458, 7.897, 21.684], [8.065, 8.563, 12.33], [7.902, 1.363, 15.176], [1.757, 4.848, 14.885], [2.23, 7.708, 17.82], [1.623, 10.314, 14.08], [0.4, 7.944, 12.048], [8.863, 3.756, 14.788], [7.409, 6.144, 12.955], [1.381, 2.132, 11.068], [2.184, 9.859, 16.255], [8.614, 7.419, 16.137], [8.717, 4.428, 12.78], [2.208, 1.976, 13.283], [10.279, 3.887, 11.257], [7.24, 9.124, 16.113], [3.712, 8.056, 15.528], [5.508, 4.335, 17.966]]}, "notes_on_the_results": {"known_limit": "Where our DFT code holds a lanthanide's 4f shell in the core, it uses pslibrary's PAW files with an added f projector. That projector was set by agreement with VASP, so a repeat in VASP isn't wholly independent. "}, "run_times": ["melt and quench of 2 cells with the learned potential PET-MAD, 64 runs (161 atoms): 2,515 to 6,656 s each on 4 vCPUs (AMD EPYC, Intel Xeon).", "r²SCAN relaxation in our DFT code, 128 runs (161 atoms): 128 to 1,848 s each on 16 vCPUs (AMD EPYC, Intel Xeon).", "HSE06 single point in our DFT code, 4 runs (161 atoms): 502 to 836 s each on 16 vCPUs (AMD EPYC, Intel Xeon)."]}